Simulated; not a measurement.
{"formula": "Ta5Al4", "space_group": "P6_3/mcm", "property": "orbital make-up of the electronic states", "method": {"name": "r²SCAN, with Löwdin's projections of the states", "program": "our DFT code", "known_error": "In our tests on 61 crystals, our DFT code and VASP agreed within 0.05 eV on a centre and 1 point on a share nine times in ten, but another choice of orbitals often changes a share by 10 to 60% of itself, and typically moves a centre by 0.1 eV, or by 0.3 for an early metal's d and 0.7 for a metal's p."}, "notes": ["Our DFT code projects the states on free atoms' orbitals, made orthogonal by Löwdin's method, and our own script averages over energy, so counts and shares are approximate.", "A shell's centre is the mean energy of the middle 80% of its filled states, over all its element's atoms, and its marks are the means around their 10% and 90% points. Its count includes its share of the bonds, so a formally empty shell has one too.", "Energies are from the Fermi level, and states are counted down to −17 eV. A shell may have gaps between its marks, so its centre is a mean and needn't be a level. Weight in a distant band can pull a mark far out, and the centre too.", "Densities of states are of both spins, and are converged to about 5%, except beside narrow peaks and in dips. Those at the Fermi level are averaged over about 0.1 eV, so beside a steep edge they take in its tail.", "The rest of the states lies in shells that aren't named, such as most elements' outer s, or in no orbital, as between the atoms. Most metals' empty p shells aren't projected on, so their neighbours' counts and shares take in part of that weight.", "These states are calculated without spin–orbit coupling, which would split Ta 5d."], "structure": {"cell": {"a": 7.977, "c": 5.445}, "sites": [["Ta", "4d", "1/3", "2/3", 0], ["Ta", "6g", 0.2805, 0, 0.25], ["Al", "2b", 0, 0, 0], ["Al", "6g", 0.6143, 0, 0.25]], "relaxed_in": "r²SCAN", "starting_structure": "a calculated one from the Alexandria database"}, "values": {"filled_shells": {"Ta 5d": {"electrons_per_atom": 4.1, "centre_eV": -2.21, "lower_mark_eV": -5.1, "upper_mark_eV": -0.6}, "Al 3p": {"electrons_per_atom": 2.3, "centre_eV": -3.18, "lower_mark_eV": -6.8, "upper_mark_eV": -0.9}}, "states_at_the_fermi_level_per_eV_per_atom": 0.33, "mean_states_per_eV_per_atom_in_ranges_from_the_fermi_level": {"−1.5 to 0 eV": 0.68, "−0.3 to 0 eV": 0.38, "0 to 0.3 eV": 0.41, "0 to 1.5 eV": 0.49}, "shares_at_the_fermi_level_percent": {"Ta 5d": 80, "Al 3p": 13, "the rest": 6}, "states_at_the_fermi_level_per_eV_per_atom_of_its_element": {"Ta 5d": 0.48, "Al 3p": 0.098}}, "ground_state": {"method": "r²SCAN", "program": "our DFT code", "energy_above_hull_meV_per_atom": 78, "magnetic_order": "none"}, "notes_on_the_results": {"notes": ["Within 1.5 eV of the Fermi level the density of states, per eV and atom and averaged over about 0.1 eV, is highest (1.02) at −1.40 eV. Within 1.5 eV of the Fermi level it is lowest (0.31) at +0.75 eV."]}, "run_times": {"this_property": ["Our DFT code, r²SCAN single point with density of states (18 atoms, 175 k-points, 1,200-point k-mesh for the density of states): 27 s on 16 vCPUs (Intel Xeon)."]}}